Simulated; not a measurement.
{"formula": "ZrSi", "space_group": "Cmcm", "property": "dilute substitutional solute", "of": {"solute": "Co"}, "method": {"name": "r²SCAN supercell, relaxed in a fixed cell and corrected for its strain", "program": "dft", "known_error": "In pure non-magnetic metals, plain r²SCAN missed 22 measured heats of solution by 0.13 eV on average and up to 0.5, 32 changes of volume by 0.6 Å³ and up to 3.8, with transition metals' the worst, and 18 bindings with a vacancy by 0.07 eV and up to 0.2, and all three heats at saturation were 0.3 to 0.7 eV too high; no compound was checked."}, "notes": ["One atom of Co took the place of one of Si or Zr in a supercell of 48 atoms that repeats every 9.9 Å, and the atoms were relaxed in the fixed cell. Each of two unlike sites was calculated."], "values": {"replaces": "Si", "heat_of_solution_from_its_element_eV": 0.03, "chemical_potential_of_the_replaced_atom_for_that_heat_from_its_element_eV": -1.24, "heat_of_solution_at_saturation_eV": 0.59, "change_of_volume_Å3_per_solute_atom": 0.7, "solute_moment_μB": 1.3}, "structure": {"cell": {"a": 3.768, "b": 9.945, "c": 3.761}, "sites": [["Zr", "4c", 0, 0.1451, 0.25], ["Si", "4c", 0, 0.4221, 0.25]], "relaxed_in": "r²SCAN", "starting_structure": "a measured one from the Crystallography Open Database"}, "ground_state": {"method": "r²SCAN", "program": "dft", "energy_above_hull_meV_per_atom": 0, "magnetic_order": "none"}, "notes_on_the_results": {"notes": ["Its heat of solution on Si is 0.03 eV, counted from ferromagnetic fcc Co (space group Fm-3m, lower in r²SCAN than its usual form). That is for the growth of the host that favours the solute most, with a chemical potential, counted from the element at 0 K, of −1.24 eV for Si, in equilibrium with solid Zr₅Si₄ from the Materials Project. The heat would be 1.72 eV on Zr, in the growth that favours each. So those differences needn't be site preferences. The Co prefers the site of Si to that of Zr by 2.92 eV where the host is grown poorest in Si, and the site of Si to that of Zr by 0.46 eV where it is poorest in Zr. At saturation the heat on Si is 0.59 eV, with chemical potentials, counted from the elements at 0 K, of −0.56 eV for Co and −1.24 eV for Si, in equilibrium with solid Zr₃Si₂ from the Materials Project and solid Zr₃CoSi₃ from Alexandria. That heat depends on how stable solid Zr₃CoSi₃ really is, for which only a predicted structure was used. The higher the heat at saturation, the less dissolves. r²SCAN puts the magnetic metal Co too low in energy beside many of its compounds, so a heat that is counted from it may be some tenths of an eV too high, above all where the solute loses its moment.", "With the Co on Si, relaxing moves the nearest atoms: 2 Si by 0.08 Å inwards; 7 Zr by 0.02 Å inwards on average. The Co ends 0.03 Å off the site, and as nearest neighbours has 2 Si at 2.34 Å and 7 Zr at 2.72 to 2.90 Å. By the cell's stress and the host's bulk modulus, each atom of Co would swell the crystal by 0.7 Å³, or 4% of a mean atom's volume. The Co has a moment of 1.32 μB. A real solute's may fluctuate or be screened, which this calculation can't show, and its size and heat depend on it. The cell has a net moment of 1.70 μB, along the solute's.", "On Zr the Co would change the volume by −5.6 Å³, has a moment of 1.92 μB, and has 7 Si at 2.56 to 3.06 Å.", "No site between the atoms was calculated. Each cell was relaxed again after the Co had been pushed 0.3 Å off its place, so that no symmetry could hold it. That gained no more than 0.02 eV. A lower form may still have been missed. Zero-point motion and the entropy of vibrations are left out."]}, "run_times": {"this_property": ["Choice of a supercell: 5 s on 16 vCPUs (AMD EPYC).", "r²SCAN single point (4 atoms, 2,304 k-points): 5 s on 16 vCPUs (AMD EPYC).", "r²SCAN single point, 2 runs (4 atoms, 2,304 k-points): 8 to 11 s each on 4 vCPUs (Intel Xeon 6975P-C).", "r²SCAN relaxation in a fixed cell, 8 runs (48 atoms, 3×3×3 k-mesh): from 20 s (4 steps) to 2.9 min (spin-polarised, 11 steps) on 16 vCPUs (AMD EPYC), summing to 11 min.", "r²SCAN single point, 4 runs (48 atoms, spin-polarised): from 60 s (3×3×3 k-mesh) to 3.6 min (192 k-points) on 16 vCPUs (AMD EPYC), summing to 8.6 min.", "Together these used 5.4 vCPU-hours.", "Its runs, timed or not, include those on the perfect crystal, but not any shared ones behind its elements' energies and its competing phases."]}}